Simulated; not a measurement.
{"formula": "CoH2Br2", "space_group": "C2/m", "property": "electric field gradients and quadrupole couplings", "method": {"name": "r²SCAN+U+rVV10 (U = 2.3 eV on Co)", "program": "dft", "known_error": "In our tests on 74 crystals, none a known magnet or with a U, 83 quadrupole couplings lay typically 10% from the measured ones, but small ones can be far off, and in four salts with nearly degenerate d orbitals Fe's Mössbauer splittings were mostly 1.6 to 3 times too large."}, "notes": ["The gradients are for atoms at rest. Vzz is the tensor's principal value of largest size. A coupling is the size of eQVzz/h, for the isotope's tabulated quadrupole moment Q (Stone, IAEA, INDC(NDS)-0833, 2021).", "The gradients are those of the magnetic state, whose order, uneven filling of the orbitals or slight distortion can give a site a gradient or an asymmetry that the structure's symmetry forbids. Where it makes a site's atoms differ, the largest is given. An NQR line leaves out the hyperfine field of that order, which would split it.", "Our tests had no ²H.", "The remaining notes are on the crystal's structure and ground state.", "In our tests on five chlorides and bromides, the gap in r²SCAN with a U was up to 1.5 eV too narrow.", "r²SCAN+U+rVV10 can choose the wrong magnetic order, or give one to a crystal that really has none."], "caution": "The crystal's structure or ground state is in some doubt; see the notes after the results.", "structure": {"cell": {"a": 6.474, "b": 3.743, "c": 8.49, "beta": 90.47}, "sites": [["Co", "2a", 0, 0, 0], ["H", "4i", 0.0498, 0, 0.5223], ["Br", "4i", 0.3316, 0, 0.8303]], "relaxed_in": "r²SCAN+U+rVV10 (U = 2.3 eV on Co)", "starting_structure": "a calculated one from the Alexandria database"}, "values": {"sites": {"Co": {"Vzz_1e21_V_per_m2": 8.65, "asymmetry": 0.01, "isotope": "59Co", "quadrupole_coupling_size_MHz": 87.8, "highest_NQR_line_MHz": 18.8}, "H": {"Vzz_1e21_V_per_m2": 3.25, "asymmetry": 0.0, "isotope": "2H", "quadrupole_coupling_size_MHz": 0.225, "highest_NQR_line_MHz": 0.169}, "Br": {"Vzz_1e21_V_per_m2": -3.7, "asymmetry": 0.02, "Vzz_axis": "along c", "isotope": "79Br", "quadrupole_coupling_size_MHz": 27.6, "highest_NQR_line_MHz": 13.8}}}, "ground_state": {"method": "r²SCAN+U+rVV10", "program": "dft", "energy_above_hull_meV_per_atom": 11, "magnetic_order": "ferromagnetic", "kind_of_order_is_decided_in_this_method": false}, "notes_on_the_results": {"notes": ["By Löwdin's projections, Br's p orbital along the axis of Vzz holds 1.86 electrons, and the two across it 1.83 each on average. These counts move charge from anions to cations, so they compare only between sites with like neighbours, and to about 0.03 electron. In our tests an imbalance of under 0.2 electron followed the gradient poorly.", "The remaining notes are on the crystal's structure and ground state.", "The magnetic order is undecided, since the lowest states are too close to rank with confidence.", "The electrons with a U may settle in several states, and this is the lowest that a search found in this cell."]}, "run_times": {"this_property": ["r²SCAN+U+rVV10 single point with electric field gradients (5 atoms, 384 k-points, spin-polarised): 40 s on 4 vCPUs (Intel Xeon).", "r²SCAN+U+rVV10 single point (5 atoms, 384 k-points, spin-polarised): 15 s on 4 vCPUs (AMD EPYC).", "Together these used 3.7 vCPU-minutes."]}}